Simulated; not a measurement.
{"formula": "Gd3Mg3TlIn2", "space_group": "P-62m", "property": "plasma frequency and Fermi velocity", "method": {"name": "r²SCAN", "program": "The DFT code and BoltzTraP2 26.3.1", "known_error": "In our tests on 28 metals, its plasma frequencies missed the measured ones by 13% in the median and were mostly too high, most of all in the magnets Fe and FeSn, at 1.7 and 2.6 times the measured."}, "notes": ["BoltzTraP2 interpolated the bands from 345 irreducible k-points. The sums over the Fermi surface are at 300 K, without spin–orbit coupling, averaged over magnetic domains. The plasma frequency is Drude's, unscreened. All electrons are taken to have one mean free path λ, which isn't calculated. Correlations that make electrons heavier are left out.", "These are the figures of the magnetic order that is given, and can change much with that order.", "The remaining notes are on the crystal's structure and ground state.", "r²SCAN can choose the wrong magnetic order in a metal."], "caution": "Some of these results are doubtful; see the notes after them.", "values": {"plasma_frequency_eV": 1.0, "rms_fermi_velocity_1e5_m_per_s": 3.05, "resistivity_times_mean_free_path_1e-16_ohm_m2": 161, "lowest_plasma_frequency_eV": 0.76, "highest_plasma_frequency_eV": 1.35, "resistivity_times_mean_free_path_along_best_axis_1e-16_ohm_m2": 95.5, "resistivity_times_mean_free_path_along_worst_axis_1e-16_ohm_m2": 244}, "structure": {"cell": {"a": 7.591, "c": 4.677}, "sites": [["Gd", "3f", 0.4292, 0, 0], ["Mg", "3g", 0.7574, 0, 0.5], ["Tl", "1a", 0, 0, 0], ["In", "2d", "1/3", "2/3", 0.5]], "relaxed_in": "r²SCAN", "starting_structure": "a calculated one from the Open Quantum Materials Database"}, "ground_state": {"method": "r²SCAN", "program": "dft", "energy_above_hull_meV_per_atom": 1, "magnetic_order": "antiferromagnetic", "kind_of_order_is_decided_in_this_method": false}, "notes_on_the_results": {"notes": ["The plasma frequency is 0.76 eV in the ab plane and 1.35 along c, with a root mean square of 1.00. On their own k-mesh, these sums have 0.11 states per eV and atom at the Fermi level.", "The resistivity times λ is 244 × 10⁻¹⁶ Ω m² in the ab plane and 95.5 along c, with a harmonic mean of 161.", "In this method it has few carriers, whose number rests on a slight overlap of the bands, so these figures are only rough.", "The remaining notes are on the crystal's structure and ground state.", "The magnetic order is undecided, since the lowest states are too close to rank with confidence."]}, "run_times": {"this_property": ["r²SCAN single point with band energies, 5 runs (18 atoms, 264 k-points, spin-polarised): from 48 s (bands at 50 k-points) to 5.3 min (bands at 320 k-points) on 16 vCPUs, summing to 20 min.", "BoltzTraP2, band interpolation and Boltzmann transport, 3 runs (18 atoms, 16 bands): from 2 s (50 irreducible k-points) to 2 s (345 irreducible k-points) on 4 vCPUs (AMD EPYC), summing to 6 s.", "Together these used 5.4 vCPU-hours."]}}